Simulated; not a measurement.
{"formula": "Sc10Ge3Sb3", "space_group": "P-62m", "property": "relaxed structure and formation energy", "method": {"name": "r²SCAN", "program": "dft", "known_error": "On alloys and other crystals with few anions or none in our tests, it missed measured formation enthalpies by 0.05 eV per atom and volumes by 1.5% on average. Its competing phases and elements may have used any of our builds. Put on one zero, their energies agreed within 0.13 meV per atom in nine of ten, but about one magnetic run in fifty ended in another state."}, "notes": ["A learned potential took the relaxation's first steps, and DFT finished it. No distortion of lower symmetry was looked for, except any that an order of spins or orbitals brings, so the crystal may be unstable against one.", "The values with spin–orbit coupling rest on a further run, with no atom moved. All the others leave it out.", "The hull is built from a list of measured and predicted phases of these elements, in the same method. Most of those were relaxed by a learned potential and then loosely by DFT, which in a few left the potential's cell as it was.", "In our tests the cohesive energies of 22 transition metals missed by 0.4 eV per atom on average, and a compound carries its elements' errors in proportion.", "The states at the Fermi level are averaged over about 0.1 eV.", "A label such as Sc1 counts that element's sites, in the structure's order.", "The formation energy is relative to hcp Sc (ferromagnetic in r²SCAN, unlike the real metal; the moments lower that metal by about 40 meV per Sc atom), diamond Ge and rhombohedral Sb.", "Our list of phases has no other structure of this formula, so none was compared."], "structure": {"cell": {"a": 8.188, "c": 5.923}, "sites": [["Sc", "3f", 0.2435, 0, 0], ["Sc", "3g", 0.7585, 0, 0.5], ["Sc", "4h", "1/3", "2/3", 0.2406], ["Ge", "3f", 0.6134, 0, 0], ["Sb", "3g", 0.3937, 0, 0.5]], "relaxed_in": "r²SCAN", "before_relaxation": {"source": "a calculated one from the Alexandria database", "space_group": "P-62m", "cell": {"a": 8.215, "c": 5.918}, "sites": [["Sc", "3f", 0.2424, 0, 0], ["Sc", "3g", 0.7598, 0, 0.5], ["Sc", "4h", "1/3", "2/3", 0.2409], ["Ge", "3f", 0.6119, 0, 0], ["Sb", "3g", 0.3949, 0, 0.5]]}}, "values": {"formation_energy_eV_per_atom": -0.922, "energy_above_hull_meV_per_atom": 30, "cohesive_energy_eV_per_atom": 4.64, "band_gap_eV": 0.0, "states_at_fermi_level_per_eV_per_atom": 0.71, "unenhanced_sommerfeld_coefficient_mJ_per_K2_per_mol_of_atoms": 1.66, "density_g_per_cm3": 4.99, "volume_Å3_per_atom": 21.49, "magnetic_order": "none", "formation_energy_with_spin_orbit_eV_per_atom": -0.922, "band_gap_with_spin_orbit_eV": 0.0, "states_at_fermi_level_with_spin_orbit_per_eV_per_atom": 0.71, "dimensions_of_bonding": 3, "is_polar": false, "nearest_neighbours_Å": {"Sc–Ge": 2.77, "Sc–Sb": 2.82, "Sc–Sc": 2.85}, "neighbours": {"Sc1": "3 Ge (2 at 2.77 and 1 at 3.03 Å), 2 Sb at 3.21 Å and 10 Sc (2 at 3.45, 4 at 3.47 and 4 at 3.57 Å)", "Sc2": "3 Sb (2 at 2.82 and 1 at 2.99 Å), 2 Ge at 3.19 Å and 10 Sc (2 at 3.43, 4 at 3.53 and 4 at 3.57 Å)", "Sc3": "8 Sc (2 at 2.85 to 3.07 and 6 at 3.47 to 3.53 Å), 3 Ge at 2.91 Å and 3 Sb at 2.95 Å", "Ge": "9 Sc at 2.77 to 3.19 Å", "Sb": "9 Sc at 2.82 to 3.21 Å"}, "shortest_distances_of_other_pairs_Å": {"Ge–Sb": 3.47}, "lowest_mixture_of_other_formulas": [{"formula": "Sc5GeSb2", "space_group": "Pnma", "share_of_atoms": 0.75, "formation_energy_eV_per_atom": -0.964, "structure_is_by_analogy": true}, {"formula": "Sc5Ge3", "space_group": "P6_3/mcm", "share_of_atoms": 0.25, "formation_energy_eV_per_atom": -0.919, "structure_is_from": "the Materials Project"}], "energy_above_that_mixture_meV_per_atom": 30}, "notes_on_the_results": {"notes": ["The relaxed crystal is itself among the listed phases, one from Alexandria.", "No lower state came from starting with parallel or opposed spins. The first, coarse run had moments, which died in the relaxation."]}, "run_times": {"relaxation_and_ground_state": ["The learned potential PET-MAD, first guess at the structure, which DFT may not use (16 atoms): 10 s on 4 vCPUs (Intel Xeon).", "r²SCAN single point, 6 runs (16 atoms): from 21 s (150 k-points, light settings) to 89 s (150 k-points, spin-polarised, light settings) on 4 vCPUs (AMD EPYC), summing to 5.0 min.", "r²SCAN single point, 5 runs (spin-polarised, light settings): from 15 s (16 atoms, 150 k-points) to 30 s (32 atoms, 75 k-points) on 16 vCPUs (AMD EPYC), summing to 1.7 min.", "r²SCAN relaxation, 2 runs (16 atoms, 175 k-points, spin-polarised, 6 steps): 50 to 62 s each on 16 vCPUs (AMD EPYC).", "r²SCAN single point with band energies (16 atoms, 175 k-points, bands at 78 k-points): 21 s on 16 vCPUs (AMD EPYC).", "r²SCAN single point with density of states (16 atoms, 80 k-points, 640-point k-mesh for the density of states): 18 s on 16 vCPUs (AMD EPYC).", "r²SCAN+SOC single point with density of states (16 atoms, 80 k-points, 640-point k-mesh for the density of states): 52 s on 16 vCPUs (AMD EPYC).", "Together these used 1.7 vCPU-hours."]}}